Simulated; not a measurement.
{"formula": "RhTiF6", "space_group": "P-1", "property": "band gap", "method": {"name": "HSE06, without phonons or spin–orbit coupling", "program": "dft", "known_error": "In our one test on a magnet of a 4d or 5d metal HSE06's gap was about 2 eV wider than the measured one, and in 44 magnetic insulators of 3d metals it missed by 0.7 eV on average."}, "notes": ["Whether the gap is direct is judged in the zone of the magnetic cell, which is twice as large as the crystal's primitive cell and folds its bands.", "Excitations within a partly filled d shell can absorb light far below this gap.", "An atomic sphere holds only a third to three quarters of a 4d or 5d ion's spin.", "The remaining notes are on the crystal's structure and ground state.", "r²SCAN+U can choose the wrong magnetic order, or give one to a crystal that really has none."], "caution": "The crystal's structure or ground state is in some doubt; see the notes after the results.", "structure": {"cell": {"a": 5.018, "b": 5.139, "c": 5.425, "alpha": 63.25, "beta": 89.66, "gamma": 61.3}, "sites": [["Rh", "1a", 0, 0, 0], ["Ti", "1f", 0.5, 0, 0.5], ["F", "2i", 0.1335, 0.134, 0.254], ["F", "2i", 0.2525, 0.1405, 0.7342], ["F", "2i", 0.4251, 0.437, 0.28]], "relaxed_in": "r²SCAN+U (U = 1.4 eV on Ti)", "starting_structure": "a calculated one from the Alexandria database"}, "values": {"band_gap_eV": 2.58, "gap_type": "direct", "least_direct_gap_eV": 2.58, "sizes_of_the_largest_moments_within_atomic_spheres_μB": {"Rh": 0.7}}, "ground_state": {"method": "r²SCAN+U", "program": "dft", "energy_above_hull_meV_per_atom": 65, "band_gap_eV": 1.01, "magnetic_order": "antiferromagnetic"}, "notes_on_the_results": {"notes": ["The remaining notes are on the crystal's structure and ground state.", "The ground state leaves out spin–orbit coupling, which is strong on Rh, and can change or remove the moments, and with them the order and any gap."]}, "run_times": {"this_property": ["HSE06 single point (16 atoms, 32 k-points, spin-polarised): 30 s on 16 vCPUs (AMD EPYC)."]}}